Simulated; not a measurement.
{"material": "Ag/Re", "family": "boundaries between two metals", "design": {"metal": "Ag", "partner": "Re"}, "subject": "The boundary between the closest-packed planes of two metals", "method": "The DFT code: r²SCAN with PAW at 420 eV and Gaussian smearing of 0.2 eV, extrapolated to none, with Fe, Co and Ni ferromagnetic. A periodic stack has five closest-packed layers of each metal, in the smallest cell of any rotation that matches within 3%, or else 5%. The learned potential PET-OMat picks the best of 16 translations and sets the stack's period, and DFT then relaxes the atoms. Co is fcc. The clean faces are slabs of eight layers.", "check_against_measurements": {"summary": "Seven pairs were compared with values from hot multilayers and particles: Ag/Ni (0.76 J/m² for epitaxial layers, Josell 1993, or 0.44, Lewis 2000, while ours is turned by 30°), Ag/Co and Ag/Fe (An 2002 and 2003), Al/Pb (Shi 2002), Cu/Co (Watanabe 2008), Cu/Fe (0.52 to 3.3, Monzen 2002 and others) and Cu/Mo (only the geometric mean of an estimate of 0.5 to 2.0, Yeom 2024). The change between two pairs was 0.19 J/m² off, against 0.51 for predicting no change, but for the two pairs that were measured lowest, ours were 4.0 and 2.1 times the values for the same planes. No pair with Au or an hcp metal was checked, and nor was the work of separation.", "properties": {"energy of the boundary between the two metals": {"bar": "missed, with an error of 0.58 in the logarithm of the ratio between two pairs, against a bar of 0.45 and 1.07 for predicting no change, though it met an easier bar of 0.30 J/m² in their difference", "least_change_taken_as_resolved": "0.3 J/m²"}}}, "limits": "The boundary is abrupt, clean and at 0 K, and whether the two metals would mix or react there isn't tested. Its rotation is the one that gives a small cell, which needn't be the lowest in energy, and a real film may choose another. The result is the mean of the stack's two boundaries.", "values": [{"property": "energy of the boundary between the two metals", "value": 1.594, "unit": "J/m²"}, {"property": "work of separation", "value": 2.071, "unit": "J/m²"}], "report": "Ag is fcc, with neighbours 2.903 Å apart in its (111) plane, whose clean face costs 0.91 J/m².\nRe is hcp, with neighbours 2.758 Å apart in its (0001) plane, whose clean face costs 2.76 J/m².\nThe joint's cell sets 12 Ag against 13 Re in each of five layers. To fit, their closest-packed rows are turned 16° apart, and they share a mismatch of 1.1%. The learned potential PET-OMat found and first relaxed its structure, and r²SCAN in the DFT code relaxed its atoms further if its forces asked for that. The stack's period is the potential's, and DFT's stress corrects the energy for it.\nAt 0 K the boundary costs 1.59 J/m² over the equally strained crystals. Parting it into the two unstrained, clean faces takes 2.07 J/m².", "cells": [{"cell": "periodic stack of the two metals", "k_mesh": [4, 4, 2], "energy_eV": -1163471.6415369948, "stress_GPa": [[3.3431, 0.0616, -0.0119], [0.0616, 3.3121, 0.0183], [-0.0119, 0.0183, -1.0145]], "total_site_moment_bohr_magnetons": 0.0, "start_made_by": "relaxation in the learned potential PET-OMat", "start_angstrom": {"symbols": ["Ag", "Ag", "Ag", "Ag", "Ag", "Ag", "Ag", "Ag", "Ag", "Ag", "Ag", "Ag", "Ag", "Ag", "Ag", "Ag", "Ag", "Ag", "Ag", "Ag", "Ag", "Ag", "Ag", "Ag", "Ag", "Ag", "Ag", "Ag", "Ag", "Ag", "Ag", "Ag", "Ag", "Ag", "Ag", "Ag", "Ag", "Ag", "Ag", "Ag", "Ag", "Ag", "Ag", "Ag", "Ag", "Ag", "Ag", "Ag", "Ag", "Ag", "Ag", "Ag", "Ag", "Ag", "Ag", "Ag", "Ag", "Ag", "Ag", "Ag", "Re", "Re", "Re", "Re", "Re", "Re", "Re", "Re", "Re", "Re", "Re", "Re", "Re", "Re", "Re", "Re", "Re", "Re", "Re", "Re", "Re", "Re", "Re", "Re", "Re", "Re", "Re", "Re", "Re", "Re", "Re", "Re", "Re", "Re", "Re", "Re", "Re", "Re", "Re", "Re", "Re", "Re", "Re", "Re", "Re", "Re", "Re", "Re", "Re", "Re", "Re", "Re", "Re", "Re", "Re", "Re", "Re", "Re", "Re", "Re", "Re", "Re", "Re", "Re", "Re"], "cell": [[9.998847, 0.0, 0.0], [4.999424, 8.659256, 0.0], [0.836198, 1.432363, 23.327801]], "positions": [[12.294597, 7.045461, -0.010975], [11.559904, 5.68615, 2.385117], [10.752734, 4.251151, 4.767043], [12.414922, 7.171332, 7.160469], [11.696255, 5.785263, 9.554167], [9.853518, 5.631617, -0.066686], [9.088353, 4.257094, 2.350715], [8.26063, 2.839828, 4.777229], [9.944691, 5.692236, 7.115196], [9.201964, 4.290455, 9.594211], [9.977662, 2.739109, -0.026826], [9.072505, 1.379586, 2.384393], [8.2289, -0.05305, 4.781895], [9.913205, 2.820697, 7.180549], [8.991832, 1.469428, 9.596675], [7.370423, 7.238289, -0.064627], [6.569913, 5.738377, 2.397543], [5.754824, 4.279565, 4.816239], [7.416269, 7.129656, 7.147467], [6.628388, 5.641303, 9.580904], [7.37463, 4.419685, -0.00729], [6.610432, 2.853865, 2.422067], [5.745729, 1.392153, 4.752866], [7.435176, 4.27335, 7.188274], [6.452331, 2.892221, 9.558326], [7.447016, 1.483537, -0.026905], [6.581881, -0.049404, 2.345225], [5.7451, -1.505485, 4.726761], [7.405917, 1.423295, 7.132251], [6.554448, 0.081465, 9.459722], [4.790541, 5.772179, 0.093451], [4.079442, 4.26562, 2.461392], [3.244177, 2.807516, 4.792599], [4.908203, 5.710008, 7.223753], [3.994879, 4.259504, 9.586053], [5.023624, 2.895412, 0.089797], [4.102354, 1.369023, 2.379398], [3.231121, -0.078405, 4.726394], [4.889752, 2.82649, 7.167779], [3.958337, 1.290746, 9.461027], [5.004337, -0.07525, -0.068273], [4.077361, -1.509412, 2.306608], [3.255106, -2.948377, 4.747954], [4.905428, -0.064189, 7.078665], [4.207366, -1.567255, 9.452636], [2.417795, 4.127896, 0.088194], [1.582328, 2.77667, 2.418576], [0.727774, 1.362105, 4.77557], [2.402485, 4.244474, 7.194372], [1.539998, 2.701038, 9.597726], [2.554932, 1.329462, -0.012505], [1.556812, -0.071218, 2.351599], [0.730968, -1.507607, 4.795408], [2.376061, 1.349662, 7.127947], [1.579475, -0.210207, 9.552927], [-0.199282, -0.082257, -0.023838], [-0.961668, -1.493784, 2.43233], [-1.76254, -2.95479, 4.815863], [-0.107035, -0.052426, 7.18996], [-0.890877, -1.432472, 9.583239], [18.364065, 14.778027, 12.056454], [17.210091, 13.694925, 14.177631], [18.378568, 14.807167, 16.432267], [17.221454, 13.707404, 18.689715], [18.39221, 14.853016, 20.771769], [17.626965, 12.167826, 12.070607], [16.451747, 11.041564, 14.181862], [17.606852, 12.145421, 16.435234], [16.45278, 11.027341, 18.704209], [17.562538, 12.181928, 20.79763], [16.870677, 9.530045, 12.079164], [15.691903, 8.377565, 14.177107], [16.84139, 9.483983, 16.439931], [15.695396, 8.356602, 18.691176], [16.84331, 9.463562, 20.805657], [15.623955, 14.142039, 12.081202], [14.522054, 13.021004, 14.181916], [15.680337, 14.138052, 16.439702], [14.529705, 13.028238, 18.70412], [15.687051, 14.151611, 20.804382], [14.914857, 11.477045, 12.055784], [13.773091, 10.360727, 14.181923], [14.917553, 11.476122, 16.43748], [13.758854, 10.362442, 18.704081], [14.91105, 11.473611, 20.834456], [14.160304, 8.783067, 12.070296], [12.995909, 7.695507, 14.174987], [14.152587, 8.812323, 16.43517], [12.99286, 7.711669, 18.688161], [14.199174, 8.823767, 20.797865], [12.960011, 13.478388, 12.069276], [11.845513, 12.35122, 14.176406], [12.992669, 13.470403, 16.435546], [11.824746, 12.353758, 18.690874], [12.973035, 13.415419, 20.798521], [12.25239, 10.756376, 12.080053], [11.080656, 9.689042, 14.189949], [12.230204, 10.806037, 16.439893], [11.057764, 9.697208, 18.69234], [12.204002, 10.805205, 20.804446], [11.442559, 8.095052, 12.103174], [10.287445, 7.029684, 14.189544], [11.45795, 8.142398, 16.44229], [10.305006, 7.040522, 18.692759], [11.471088, 8.180038, 20.80739], [10.331295, 12.812374, 12.056448], [9.15026, 11.70117, 14.174957], [10.301898, 12.807823, 16.432469], [9.132757, 11.689213, 18.688584], [10.244232, 12.797921, 20.772472], [9.581736, 10.156791, 12.103399], [8.380862, 9.045906, 14.189087], [9.534942, 10.146491, 16.442582], [8.380197, 9.020352, 18.693296], [9.483949, 10.140216, 20.80696], [8.726871, 7.515009, 12.102492], [7.60348, 6.36795, 14.174096], [8.760615, 7.479203, 16.442568], [7.617808, 6.357565, 18.689408], [8.779544, 7.439233, 20.807683], [6.052792, 6.839687, 12.056258], [4.917041, 5.702043, 14.165874], [6.072718, 6.813018, 16.432485], [4.915187, 5.699709, 18.685831], [6.09787, 6.768677, 20.77313]]}, "relaxed_by_dft_angstrom": {"symbols": ["Ag", "Ag", "Ag", "Ag", "Ag", "Ag", "Ag", "Ag", "Ag", "Ag", "Ag", "Ag", "Ag", "Ag", "Ag", "Ag", "Ag", "Ag", "Ag", "Ag", "Ag", "Ag", "Ag", "Ag", "Ag", "Ag", "Ag", "Ag", "Ag", "Ag", "Ag", "Ag", "Ag", "Ag", "Ag", "Ag", "Ag", "Ag", "Ag", "Ag", "Ag", "Ag", "Ag", "Ag", "Ag", "Ag", "Ag", "Ag", "Ag", "Ag", "Ag", "Ag", "Ag", "Ag", "Ag", "Ag", "Ag", "Ag", "Ag", "Ag", "Re", "Re", "Re", "Re", "Re", "Re", "Re", "Re", "Re", "Re", "Re", "Re", "Re", "Re", "Re", "Re", "Re", "Re", "Re", "Re", "Re", "Re", "Re", "Re", "Re", "Re", "Re", "Re", "Re", "Re", "Re", "Re", "Re", "Re", "Re", "Re", "Re", "Re", "Re", "Re", "Re", "Re", "Re", "Re", "Re", "Re", "Re", "Re", "Re", "Re", "Re", "Re", "Re", "Re", "Re", "Re", "Re", "Re", "Re", "Re", "Re", "Re", "Re", "Re", "Re"], "cell": [[9.998847, 0.0, 0.0], [4.999424, 8.659256, 0.0], [0.836198, 1.432363, 23.327801]], "positions": [[12.308309, 7.065043, 0.031862], [11.560643, 5.692242, 2.402264], [10.754908, 4.250034, 4.767493], [12.414365, 7.163145, 7.140332], [11.680136, 5.77426, 9.514153], [9.866534, 5.642963, -0.028473], [9.089268, 4.260772, 2.371561], [8.259566, 2.842031, 4.779688], [9.943043, 5.686588, 7.103655], [9.183803, 4.282106, 9.557741], [9.96982, 2.749118, 0.013983], [9.069615, 1.382558, 2.406907], [8.226332, -0.051713, 4.783672], [9.916001, 2.817887, 7.163438], [9.006209, 1.456301, 9.563049], [7.3739, 7.22352, -0.024791], [6.571113, 5.736032, 2.415186], [5.753787, 4.280992, 4.811031], [7.413826, 7.133079, 7.127672], [6.6195, 5.648621, 9.537815], [7.385707, 4.402255, 0.034123], [6.607328, 2.852539, 2.436961], [5.746058, 1.393337, 4.756796], [7.435538, 4.274038, 7.169437], [6.468345, 2.884285, 9.521179], [7.444491, 1.473836, 0.015349], [6.576364, -0.04552, 2.367816], [5.744117, -1.505883, 4.730127], [7.413933, 1.419779, 7.122449], [6.556234, 0.06219, 9.428243], [4.806556, 5.765672, 0.124183], [4.076947, 4.266692, 2.473414], [3.245026, 2.806008, 4.788715], [4.908699, 5.708108, 7.202411], [4.004082, 4.260372, 9.543019], [5.009874, 2.886441, 0.119318], [4.095069, 1.369743, 2.396969], [3.233289, -0.07858, 4.729675], [4.899763, 2.825962, 7.147661], [3.973702, 1.303464, 9.428301], [4.991389, -0.071565, -0.029761], [4.07578, -1.506896, 2.325298], [3.256792, -2.94667, 4.748345], [4.9091, -0.066081, 7.065102], [4.185654, -1.563116, 9.419432], [2.418764, 4.14467, 0.116326], [1.577223, 2.779931, 2.431124], [0.728841, 1.360904, 4.77729], [2.408427, 4.241187, 7.174156], [1.544111, 2.717367, 9.561809], [2.534667, 1.329358, 0.02869], [1.554381, -0.071735, 2.373336], [0.729265, -1.50747, 4.793315], [2.379895, 1.353167, 7.115374], [1.578461, -0.194054, 9.514731], [-0.187669, -0.077004, 0.016399], [-0.961661, -1.489048, 2.445497], [-1.762268, -2.955484, 4.809665], [-0.106481, -0.056257, 7.172438], [-0.897603, -1.440637, 9.540742], [18.363365, 14.770308, 12.027433], [17.212432, 13.699535, 14.174876], [18.372129, 14.801338, 16.435099], [17.222733, 13.70324, 18.690394], [18.399955, 14.866165, 20.784664], [17.635067, 12.180137, 12.049618], [16.449427, 11.039101, 14.182095], [17.599595, 12.143002, 16.435237], [16.453597, 11.029832, 18.710096], [17.548322, 12.188583, 20.822894], [16.877338, 9.539453, 12.061603], [15.693568, 8.374316, 14.174757], [16.835364, 9.481962, 16.440387], [15.691166, 8.362921, 18.691914], [16.845341, 9.463494, 20.830621], [15.610285, 14.140864, 12.061717], [14.526555, 13.022334, 14.181669], [15.674416, 14.131659, 16.439981], [14.531531, 13.029947, 18.709095], [15.691183, 14.152266, 20.827705], [14.914703, 11.475642, 12.044942], [13.771407, 10.365459, 14.182193], [14.912783, 11.471654, 16.43945], [13.760472, 10.365465, 18.709272], [14.914316, 11.474641, 20.867486], [14.166936, 8.767586, 12.048937], [12.99873, 7.702648, 14.176466], [14.150748, 8.80868, 16.435054], [12.992226, 7.709268, 18.686674], [14.216019, 8.837621, 20.823181], [12.94351, 13.478171, 12.046841], [11.84161, 12.352674, 14.173639], [12.987594, 13.463545, 16.434883], [11.832201, 12.360256, 18.690839], [12.980216, 13.398627, 20.823777], [12.258098, 10.743807, 12.061174], [11.075627, 9.695132, 14.195169], [12.228205, 10.801803, 16.440099], [11.061321, 9.700628, 18.692148], [12.207325, 10.808741, 20.827118], [11.444563, 8.076453, 12.086187], [10.294378, 7.032691, 14.194389], [11.453955, 8.138208, 16.434712], [10.305571, 7.040951, 18.692394], [11.483641, 8.191631, 20.819729], [10.334981, 12.813358, 12.028127], [9.14303, 11.701078, 14.176752], [10.299369, 12.803042, 16.435032], [9.139618, 11.693819, 18.686831], [10.236823, 12.798679, 20.784747], [9.594836, 10.165797, 12.086678], [8.378863, 9.039574, 14.194516], [9.529698, 10.142883, 16.435314], [8.380311, 9.025235, 18.693208], [9.474805, 10.145613, 20.819512], [8.710676, 7.520994, 12.085111], [7.607531, 6.363174, 14.17484], [8.755643, 7.474383, 16.435009], [7.615665, 6.364611, 18.68762], [8.786292, 7.427998, 20.821328], [6.046385, 6.840869, 12.027459], [4.916854, 5.70246, 14.161207], [6.067819, 6.811025, 16.435025], [4.916664, 5.702971, 18.675209], [6.109527, 6.762193, 20.787246]]}}], "run_times": ["r²SCAN equation of state in the DFT code (1 atoms): 14 s on 16 vCPUs (Intel Xeon).", "r²SCAN lattice constants in the DFT code (2 atoms): 31 s on 16 vCPUs (Intel Xeon).", "search for the joint's structure with the learned potential PET-OMat (125 atoms): 93 s on 16 vCPUs (AMD EPYC).", "r²SCAN relaxation (125 atoms): 638 s on 60 vCPUs (AMD EPYC).", "r²SCAN energy of the strained crystal, 4 runs (1 atoms): 6 to 38 s each on 16 vCPUs (AMD EPYC, Intel Xeon).", "r²SCAN relaxation, 2 runs (8 atoms): 14 to 26 s each on 16 vCPUs (AMD EPYC, Intel Xeon)."]}